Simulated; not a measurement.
{"formula": "YTiO3", "space_group": "Pnma", "property": "the electronic and static permittivities, Born charges and optical vibrations at Γ", "method": {"name": "the dielectric response, starting from the crystal as relaxed in HSEsol", "program": "our DFT code", "run_in": "HSEsol", "as_run": ["Our DFT code calculated the response to a field and the vibrations at Γ by perturbation theory in HSEsol, for the relaxed crystal, in its magnetic order. The force constants come from a coarser k-mesh than usual, on which soft polar vibrations come out too soft."], "by_quantity": ["birefringence: HSEsol, of the electrons alone, at long wavelengths; in size", "refractive index: HSEsol, of the electrons alone, at long wavelengths"], "in_general": "Perturbation theory gives the electronic permittivity and, except in most magnets, the Born charges. Where it can't take the ground state's functional, another stands in. Harmonic vibrations give the ions' part. Against measurements, r²SCAN's electronic permittivity was typically 5% off (HSE06's 2%), at worst 31% high or 66% low, and the top frequency 3%. Across 120 crystals, r²SCAN's static permittivity was typically 4% off below 20, and 21% above. Our DFT code gives the electrons' response and force constants. A repeat uses VASP. Our own scripts take slopes where runs give only forces or Berry phases, impose symmetry and sum rules, find the modes, and apply Gonze and Lee's formulas."}, "caution": "Some of these results are doubtful; see the notes after them.", "values": {"electronic_permittivity": 5.1, "static_permittivity": 18.6, "refractive_index": 2.258, "birefringence": 0.098, "lowest_optical_vibration_at_Γ_in_cm⁻¹": 113, "highest_vibration_at_Γ_without_the_longitudinal_shift_in_cm⁻¹": 685, "highest_vibration_at_Γ_with_the_longitudinal_shift_in_cm⁻¹": 700}, "structure": {"cell": {"a": 5.671, "b": 7.511, "c": 5.266}, "sites": [["Y", "4c", 0.0757, 0.25, 0.4753], ["Ti", "4a", 0, 0, 0], ["O", "4c", 0.4566, 0.25, 0.6234], ["O", "8d", 0.1907, 0.5578, 0.6904]], "relaxed_in": "HSEsol", "starting_structure": "a measured one from the Crystallography Open Database"}, "notes_on_the_results": {"notes": ["Our DFT code calculated the response to a field and the vibrations at Γ by perturbation theory in HSEsol, for the relaxed crystal, in its magnetic order. The force constants come from a coarser k-mesh than usual, on which soft polar vibrations come out too soft.", "Electronic permittivity ε∞, with the ions held: 5.25 along a, 4.81 along b and 5.24 along c, with a mean of 5.10. Well below the gap and above the vibrations, the mean gives a refractive index of 2.258, and the birefringence is 0.098.", "Born charges in e, as means over directions: Y +3.93, Ti +3.63 (principal values +3.03, +3.92 and +3.95), O1 −2.62 (principal values −3.42, −2.79 and −1.67), O2 −2.47 (principal values −3.29, −2.19 and −1.93).", "Static permittivity, with the ions free and the cell held: 16.2 along a, 21.8 along b and 17.9 along c, with a mean of 18.6. Of the 13.5 that the ions add to the mean, 2.75 comes from the vibration at 172 cm⁻¹ (kinetic energy 51% O, 32% Y and 17% Ti), 1.67 from that at 211 cm⁻¹ (44% Y, 32% O and 24% Ti) and 1.52 from that at 387 cm⁻¹ (51% Ti and 44% O). The lowest vibration that adds 0.1 or more is at 140 cm⁻¹ (74% Y and 20% Ti), and adds 0.12. The polar vibrations' mean frequency, weighted by what each adds and taken over inverse squares, is 252 cm⁻¹.", "Optical vibrations at Γ, without the longitudinal shift, run from 113 to 685 cm⁻¹, and number 57. The lowest one's kinetic energy is 77% Y and 16% O, and the highest one's 100% O. With the field that a long polar wave brings, the highest frequency in any direction is 700 cm⁻¹, and that vibration's kinetic energy is 77% O and 19% Ti."]}, "run_times": {"this_calculation": ["Our DFT code, HSEsol DFPT Γ-point phonons with their ground state (20 atoms, 24 k-points, spin-polarised): 22 min on 32 vCPUs (AMD EPYC).", "Our DFT code, HSEsol single point (20 atoms, 36 k-points, spin-polarised): 4.4 min on 16 vCPUs (Intel Xeon).", "Our DFT code, HSEsol DFPT permittivity and Born charges with their ground state (20 atoms, 36 k-points, 144-point k-mesh for the field's response in a reduced basis, 18-point k-mesh for the exact exchange in that response, spin-polarised): 83 min on 32 vCPUs (Intel Xeon).", "Together these used 57 vCPU-hours."]}}